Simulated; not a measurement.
{"formula": "SrCaAgSb", "space_group": "F-43m", "property": "relaxed structure and formation energy", "method": {"name": "r²SCAN+rVV10", "program": "dft", "known_error": "On compounds with a large volume per atom in our tests, it missed measured formation enthalpies by 0.06 eV per atom and volumes by 1.7% on average. Its competing phases and elements may have used one too. Put on one zero, their energies agreed within 0.13 meV per atom in nine of ten, but about one magnetic run in fifty ended in another state."}, "notes": ["A learned potential took the relaxation's first steps, and DFT finished it. No distortion of lower symmetry was looked for, except any that an order of spins or orbitals brings, so the crystal may be unstable against one.", "The values with spin–orbit coupling rest on a further run, with no atom moved. All the others leave it out.", "The hull is built from a list of measured and predicted phases of these elements, in the same method. Most of those were relaxed by a learned potential and then loosely by DFT, which in a few left the potential's cell as it was.", "In our tests the cohesive energies of 22 transition metals missed by 0.4 eV per atom on average, and a compound carries its elements' errors in proportion.", "The formation energy is relative to fcc Sr (ferromagnetic in r²SCAN+rVV10, unlike the real metal; the moments lower that metal by about 8 meV per Sr atom), fcc Ca, fcc Ag and rhombohedral Sb.", "Our list of phases has no other structure of this formula, so none was compared."], "caution": "Some of these results are doubtful; see the notes after them.", "values": {"formation_energy_eV_per_atom": -0.768, "energy_above_hull_meV_per_atom": 113, "cohesive_energy_eV_per_atom": 3.3, "band_gap_eV": 0.14, "gap_is_direct": false, "least_direct_gap_eV": 0.29, "density_g_per_cm3": 5.21, "volume_Å3_per_atom": 28.47, "magnetic_order": "none", "formation_energy_with_spin_orbit_eV_per_atom": -0.767, "band_gap_with_spin_orbit_eV": 0.13, "least_direct_gap_with_spin_orbit_eV": 0.22, "dimensions_of_bonding": 3, "is_polar": false, "nearest_neighbours_Å": {"Ca–Ag": 3.33, "Sr–Ag": 3.33, "Sr–Sb": 3.33}, "neighbours": {"Sr": "4 Ag at 3.33 Å, 4 Sb at 3.33 Å and 6 Ca at 3.85 Å", "Ca": "4 Ag at 3.33 Å, 4 Sb at 3.33 Å and 6 Sr at 3.85 Å", "Ag": "4 Ca at 3.33 Å and 4 Sr at 3.33 Å", "Sb": "4 Sr at 3.33 Å and 4 Ca at 3.33 Å"}, "shortest_distances_of_other_pairs_Å": {"Ag–Sb": 3.85}, "lowest_mixture_of_other_formulas": [{"formula": "Sr5Sb3", "space_group": "P6_3/mcm", "share_of_atoms": 0.4, "formation_energy_eV_per_atom": -1.224, "structure_is_from": "the Materials Project"}, {"formula": "Ca5Sb3", "space_group": "Pnma", "share_of_atoms": 0.267, "formation_energy_eV_per_atom": -1.196, "structure_is_from": "the Materials Project"}, {"formula": "Ca2Ag7", "space_group": "Cmcm", "share_of_atoms": 0.25, "formation_energy_eV_per_atom": -0.203, "structure_is_from": "the Materials Project"}, {"formula": "CaAg2", "space_group": "Imma", "share_of_atoms": 0.083, "formation_energy_eV_per_atom": -0.254, "structure_is_from": "the Materials Project"}], "energy_above_that_mixture_meV_per_atom": 113}, "structure": {"cell": {"a": 7.694}, "sites": [["Sr", "4a", 0, 0, 0], ["Ca", "4b", 0.5, 0.5, 0.5], ["Ag", "4c", 0.25, 0.25, 0.25], ["Sb", "4d", 0.75, 0.75, 0.75]], "relaxed_in": "r²SCAN+rVV10", "before_relaxation": {"source": "a calculated one from the Alexandria database", "space_group": "F-43m", "cell": {"a": 7.782}, "sites": [["Sr", "4a", 0, 0, 0], ["Ca", "4b", 0.5, 0.5, 0.5], ["Ag", "4c", 0.25, 0.25, 0.25], ["Sb", "4d", 0.75, 0.75, 0.75]]}}, "notes_on_the_results": {"notes": ["With a gap as narrow as this crystal's, r²SCAN+rVV10 can put the wrong valley lowest, as it does in Ge.", "No moments survive from a start with parallel spins.", "The band gap is indirect, from L to a point near k = (0.37, 0.01, 0). The least direct gap lies at a point near k = (0.5, 0.5, 0.48). Here k is in the reciprocal axes of the conventional cell.", "Spin–orbit coupling changes the gap by at most a third, and on average narrows the direct gaps by under a third of the least one, so the bands are taken not to be inverted by it.", "In r²SCAN+rVV10, a gap as narrow as this crystal's is often half the real one, or less."]}, "run_times": {"relaxation_and_ground_state": ["The learned potential PET-MAD, first guess at the structure, which DFT may not use (4 atoms): 18 s on 4 vCPUs (AMD EPYC).", "r²SCAN+rVV10 single point, 6 runs (4 atoms): from 5 s (7×7×7 k-mesh) to 9 s (5×5×5 k-mesh, spin-polarised) on 4 vCPUs (AMD EPYC), summing to 41 s.", "r²SCAN+rVV10 relaxation (4 atoms, 6×6×6 k-mesh, 4 steps): 9 s on 4 vCPUs (AMD EPYC).", "r²SCAN+rVV10 single point with band energies, 6 runs (4 atoms, 6×6×6 k-mesh): from 7 s (bands at 42 k-points) to 13 s (bands at 47 k-points) on 4 vCPUs (AMD EPYC), summing to 54 s.", "r²SCAN+rVV10+SOC single point with band energies (4 atoms, 5×5×5 k-mesh, bands at 11 k-points): 10 s on 4 vCPUs (AMD EPYC).", "r²SCAN+rVV10+SOC single point with band energies (4 atoms, 5×5×5 k-mesh, with a search for the band edges over many further k-points): 10 s on 16 vCPUs (AMD EPYC).", "Together these used 11 vCPU-minutes."]}}